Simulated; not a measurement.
{"property": "adsorption energy beyond DFT", "adsorbate": "NH2", "adsorbate_name": "amino radical", "adsorbate_formula": "H2N", "surface": "Ru(0001), with a full layer of H in fcc hollows", "series": ["Adsorption of NHx on Ru(0001), with a full layer of H in fcc hollows, changing the number of H", "Adsorption of the radicals CH3, NH2, OH and F on Ru(0001), with a full layer of H in fcc hollows, changing the element", "Adsorption of NH2 on Ru(0001), changing how the surface is ended"], "definition": "The energy of the slab with one adsorbate, less those of the relaxed clean slab and the free adsorbate, so that a negative one means binding. It has no zero-point, thermal or spin–orbit term.", "slab": "The slab was cut from the bulk crystal, with 4 atomic layers. The lowest 2 are held at the bulk's places. Its cell has 64 Ru and 16 H, and one adsorbate on one side, which is 0.99 per nm².", "structures": "A value beyond DFT is from single points on r²SCAN+rVV10's lattice and structures, and not at its own minimum. The structure with the adsorbate is the lowest found in which it stays whole, from poses that learned potentials proposed. Its N is bonded to 2 Ru of the surface. Within the slab 3 Ru–H bonds opened and 1 Ru–H bond formed.", "methods": {"RPA": "Exact exchange and the RPA's correlation on PBEsol's orbitals, with PAW, cutoffs of 570 eV for the orbitals and 200 eV for the response, and the DFT code's own corrections for that cutoff and for the mesh. It takes the whole slab, without spin, in a cell 22 Å high, with a shifted 2×2 mesh, and the free adsorbate in a box, spin-polarised, with 1 unpaired electron. The slab has Fermi–Dirac smearing of 0.1 eV.", "the functionals": "Plane-wave PAW DFT, with a dipole correction and Gaussian smearing of 0.2 eV, extrapolated to none. r²SCAN+rVV10 relaxed the slabs at a cutoff of 570 eV with a shifted 2×2 mesh, and their energies are single points with a shifted 3×3 mesh. rev-vdW-DF2, vdW-DF2 and RPBE each relaxed the lowest structure and its references again, with no search of its own (so a looser form may be lower in it) and with the slab scaled to its own lattice, at 510 eV (570 for vdW-DF2). The free adsorbate is in a box, at Γ with 0.01 eV of smearing. The DFT code's cutoffs are the middle of a smooth edge, and its single points have its search for lower electronic states. The slab's runs have no spin, and that with the adsorbate was tested for a magnetic state."}, "known_errors": {"beyond DFT": "This sort of face and adsorbate is unchecked against measurements. Against 14 measured energies of H, O, I, CH₃, CO and NO on late transition metals, RPA erred by 0.12 eV (6%) on average, which met our marks; r²SCAN+rVV10 erred by 0.54 eV (27%) in the same cases. In tests of convergence alone, a finer mesh or a higher response cutoff moved the RPA by 0.01 eV (1%) on average.", "the functionals": "This sort of face wasn't checked against measurements. On others r²SCAN+rVV10 mostly bound small adsorbates too strongly, with mean errors of 23% for atoms, radicals and CO on bare metals, 31% for other molecules there and 41% on bare conducting compounds. Against the RPA on its own structures, on Cu, Ru, Mo and TiN, r²SCAN+rVV10 bound molecules more strongly by 0.42 eV on average (44%, in 38 cases), and atoms and radicals by 0.45 eV (12%, in 17). rev-vdW-DF2 did so by 21% and 13%. In 70 random cases, two searches that were at least as thorough as this one differed by over 0.05 eV in five (by up to 1.2 eV, or about 50%), and in a sixth only one of them found a minimum with the molecule whole. So a lower structure is missed in a few per cent or more. In 25 cases, 1.3 to 2 times the area moved the energy by 0.02 eV on average (1%), and 0.19 at most. On ten metallic faces two more held layers moved CO's and O's energies by 0.06 eV on average (2%), and by 0.13 at most."}, "notes": ["In r²SCAN+rVV10 the search also met a lower product of a reaction, so the whole adsorbate is at best metastable."], "adsorption_energy_eV": {"RPA": -1.83, "r²SCAN+rVV10": -2.07, "rev-vdW-DF2": -2.18, "vdW-DF2": -1.7, "RPBE": -1.54}, "agreement": "All the methods agree on the sign.", "structure": {"about": "In Å, from the slab's nearest atom, with z along the outward normal.", "cell_ang": [[10.788, 0.0, 0.0], [-5.394, 9.343, 0.0], [0.0, 0.0, 24.0]], "adsorbate": ["N -1.26 -0.33 1.64", "H -1.25 -1.21 2.14", "H -1.27 0.42 2.32"], "nearest_atoms_of_the_slab": ["Ru 0.00 0.00 0.00", "Ru -2.56 -0.02 0.02", "H 0.08 1.62 0.93", "H -2.65 1.60 0.93", "Ru -1.30 -2.37 -0.13", "H 0.06 -3.12 0.93", "H -2.64 -3.10 0.97", "H 1.41 -0.73 0.93", "H -3.96 -0.76 0.97", "H 1.42 -2.29 1.66", "Ru -1.28 2.40 -0.08", "Ru 1.42 -2.33 0.07", "Ru -3.97 -2.33 -0.07", "H -1.27 3.90 0.99"]}, "run_times": ["the RPA on PBEsol's orbitals, in the DFT code (83 atoms): 176 s on one H100.", "the RPA on PBEsol's orbitals, in the DFT code (80 atoms): 154 s on one H200.", "the RPA on PBEsol's orbitals, for the free adsorbate, in the DFT code (3 atoms): 16 s on one H100."]}